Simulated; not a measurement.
{"material": "amorphous SiO₂/largely crystalline HfO₂ with an oxide layer of 50% Ca and 50% Ta", "family": "dipole layers between amorphous silica and largely crystalline hafnia", "design": {"dopant": "Ta", "codopant": "Ca", "share": 50}, "added_cations_1e14_per_cm2": {"Ca": 3.63, "Ta": 3.63}, "method": "Learned potentials made this structure. NEP89 quenched the two films, and PET-MAD relaxed them, and then, with every mass set to 25 u, melted the middle of the stack at 5000 K, held it at 3200 K for 4.5 ps, cooled it to 1400 K in 9 ps and then to 100 K, and relaxed it. r²SCAN at 500 eV (PAW, Γ point, dipole correction) then relaxed it for up to 12 steps, towards 0.12 eV/Å. Atoms tagged 0 stayed where the potentials put them, and those tagged 2 moved as one body. The undoped stacks' and crystalline oxides' values were calculated beforehand in the DFT code, with the same PAW files. A threshold shift is the vacuum step of a blank, which is the same stack with a layer of HfO₂, less this stack's.", "check_against_measurements": "This method missed its check: for six elements, differences between mean shifts were 0.32 V off, where 0.25 was allowed and predicting no change gives 0.44. That supports a large change's direction, and not its size. The other quantities are unchecked. No measured shift was compared for Ca.", "limits": "There is no silicon channel, gate metal or fixed charge, and the layer was put at the interface by hand. The potentials have no explicit long-range electrostatics. PET-MAD's energies favour large dipoles more than r²SCAN's do, so it probably exaggerates differences between layers. The slab's free faces can set its gap. The melt's height is fixed by an assumed volume for each oxide, which the added thickness mostly repeats.", "note": "This is one small glass. Its step scatters from glass to glass by 0.6 to 1.2 V, depending on the layer, so only the mean of many is a prediction. A state's shares are as the DFT code divides it among the atoms, and another division would give other shares.", "zero_of_the_shifts": "The blank only adds HfO₂ to HfO₂, which should shift nothing, yet its vacuum step lies 0.26 ± 0.05 V from that of the stack with no layer, for an unknown cause. So the zero of these shifts is unsure by about that much, and those from the blank were mostly more negative than the measured ones.", "threshold_shift_of_all_cells_V": {"mean": -0.554, "standard_error": 0.076, "cells": 128, "mean_from_the_stack_with_no_layer": -0.289}, "r2SCAN": {"vacuum_step_hafnia_less_silica_eV": -1.26, "slab_gap_eV": 3.961, "highest_filled_state_shares": {"O": 0.96, "Si": 0.0, "Hf": 0.03, "Ta": 0.01, "Ca": 0.01}, "lowest_empty_state_shares": {"O": 0.39, "Si": 0.0, "Hf": 0.61, "Ta": 0.01, "Ca": 0.0}, "threshold_shift_V": 0.169, "largest_force_left_eV_per_angstrom": 0.108, "dopants": {"Ca": {"effective_coordination_number": 5.9, "oxygen_bond_angstrom": 2.403, "share_of_its_oxygens_on_Si": 0.14, "share_of_its_oxygens_on_Hf": 0.73}, "Ta": {"effective_coordination_number": 4.49, "oxygen_bond_angstrom": 1.897, "share_of_its_oxygens_on_Si": 0.12, "share_of_its_oxygens_on_Hf": 0.59}}, "Si_O_Si_bridges": 46, "oxygens_on_one_Si": 4, "O_O_bonds": 0}, "structure_from_the_learned_potentials": {"cell_angstrom": [10.5, 10.5, 29.0], "elements": "O O O Si O O Si Si O O O O O O Si O O Si Si O O O Si O O Si Si Si Si O O O Si Si O O O O O O O O O Si O Si O O O O O O Si Si Si O Si O Si O Si O O Si O Si Si O O O O O O O Hf Hf O O O Hf O O O Hf O Hf Hf O O O O Hf O Hf O O Hf O Hf O Hf O O Hf O Hf O O O O O O Hf O O O O Hf Hf Hf O O O O O Hf O Hf O O O Hf Hf Hf O O Hf O Hf O O O O O O O O O Ta Ca O O O Ta O O Ca Ca O Ta Ta Ca O O O O", "tags": "0101010001001100011110011111000000101000011100110011001110000000111100112121111221111222211111112111122221221222211122112221111212112112212211211111111111111111111111", "positions_angstrom": [[1.491, 1.993, 8.682], [2.14, 4.24, 10.309], [9.067, 2.102, 5.177], [4.563, 9.92, 12.812], [9.126, 8.83, 7.334], [3.094, 3.262, 12.429], [10.117, 4.784, 8.058], [3.852, 3.66, 6.345], [1.049, 8.034, 7.401], [5.53, 8.334, 9.871], [8.272, 7.332, 5.334], [5.706, 0.946, 7.903], [7.268, 2.208, 9.563], [0.203, 10.17, 8.826], [5.2, 6.271, 6.96], [8.322, 10.027, 5.139], [3.523, 3.583, 7.906], [1.013, 0.749, 9.7], [1.821, 4.199, 11.986], [1.68, 5.333, 13.178], [8.184, 8.327, 11.246], [2.605, 4.09, 5.433], [10.39, 8.672, 8.337], [2.179, 10.35, 10.436], [9.636, 6.225, 11.715], [7.26, 2.64, 11.127], [6.767, 9.015, 10.696], [9.57, 4.688, 11.172], [1.323, 4.971, 5.808], [8.034, 4.657, 5.53], [4.728, 7.453, 5.954], [4.507, 6.543, 8.407], [7.152, 0.854, 8.655], [3.943, 8.838, 6.25], [2.905, 7.858, 10.152], [4.949, 4.838, 6.256], [9.972, 4.723, 9.622], [9.481, 3.463, 7.354], [6.614, 1.457, 5.458], [8.233, 0.871, 7.436], [0.058, 4.29, 5.068], [7.315, 10.125, 9.667], [9.735, 10.111, 13.331], [4.127, 7.958, 9.08], [1.112, 4.947, 7.436], [1.286, 8.006, 5.788], [8.014, 1.457, 11.941], [3.743, 2.235, 10.105], [4.82, 10.1, 5.823], [6.773, 6.34, 7.221], [8.117, 4.016, 11.361], [10.022, 7.656, 9.51], [9.26, 3.594, 5.737], [5.319, 1.043, 6.313], [2.683, 3.092, 9.21], [3.238, 9.021, 12.447], [4.217, 2.366, 11.646], [9.29, 6.03, 7.419], [9.034, 8.709, 5.71], [0.013, 8.662, 5.06], [8.076, 6.075, 6.337], [2.578, 8.879, 5.4], [1.52, 6.485, 5.311], [8.101, 0.973, 5.813], [6.022, 9.491, 12.086], [2.19, 8.903, 11.184], [9.732, 7.719, 11.086], [0.657, 8.422, 11.631], [3.565, 8.89, 7.829], [4.25, 2.17, 5.917], [4.268, 0.918, 12.33], [5.21, 3.802, 19.703], [6.972, 5.395, 23.233], [0.692, 0.522, 16.077], [4.26, 5.632, 23.333], [7.359, 10.453, 17.526], [6.691, 0.949, 15.895], [3.405, 9.404, 21.232], [6.775, 4.026, 15.513], [4.377, 1.729, 23.373], [8.284, 0.28, 23.375], [0.913, 10.235, 19.916], [6.35, 7.14, 16.162], [9.677, 9.208, 19.582], [7.829, 3.977, 20.154], [7.042, 7.322, 22.547], [1.478, 3.588, 21.764], [5.339, 7.345, 23.766], [0.058, 3.512, 23.353], [10.375, 7.321, 19.783], [0.391, 8.891, 17.77], [0.717, 5.65, 15.007], [9.513, 6.938, 15.631], [1.468, 7.193, 18.253], [8.355, 1.36, 21.015], [8.87, 3.076, 17.2], [9.635, 9.102, 23.168], [0.267, 5.578, 17.964], [3.953, 5.553, 19.68], [5.029, 7.161, 19.235], [1.854, 10.459, 17.989], [8.101, 8.08, 23.94], [8.387, 6.205, 21.402], [9.25, 5.132, 22.927], [5.767, 1.978, 21.94], [5.009, 1.846, 19.209], [2.791, 2.138, 22.291], [4.97, 5.419, 21.518], [4.976, 9.872, 14.364], [2.406, 5.044, 22.77], [3.055, 0.021, 23.532], [8.559, 9.036, 21.458], [6.462, 3.9, 21.785], [6.02, 0.138, 19.955], [2.47, 3.904, 19.993], [2.354, 6.672, 20.238], [10.334, 6.792, 23.413], [4.25, 8.959, 23.003], [4.611, 9.128, 19.583], [4.665, 0.804, 16.032], [4.708, 3.679, 23.848], [5.568, 0.04, 23.493], [8.095, 3.319, 22.831], [8.056, 5.923, 18.08], [3.452, 0.56, 19.258], [9.333, 5.482, 19.603], [6.945, 1.93, 18.456], [9.462, 1.824, 22.71], [2.956, 8.608, 18.405], [0.282, 0.374, 23.32], [10.319, 3.62, 19.354], [8.793, 2.297, 19.237], [6.904, 0.139, 21.867], [1.512, 3.966, 18.195], [8.243, 9.293, 16.017], [2.953, 7.372, 23.228], [1.764, 0.242, 21.799], [4.623, 2.307, 17.365], [1.37, 6.849, 22.021], [5.875, 8.793, 21.6], [0.452, 1.871, 21.294], [0.142, 5.174, 21.376], [0.912, 8.818, 22.136], [5.424, 9.793, 17.581], [2.948, 5.498, 17.921], [0.117, 1.236, 10.958], [0.795, 2.016, 13.791], [0.195, 3.763, 11.912], [8.025, 7.391, 16.783], [0.04, 9.022, 15.429], [1.714, 7.12, 16.021], [1.776, 2.066, 17.609], [9.565, 4.553, 14.623], [8.424, 3.327, 15.41], [3.098, 10.136, 16.418], [5.747, 2.932, 11.667], [7.408, 10.307, 14.115], [6.492, 4.209, 17.707], [9.124, 0.429, 18.534], [1.611, 2.057, 15.515], [9.843, 1.307, 12.743], [4.185, 8.065, 16.419], [8.012, 8.582, 18.425], [8.676, 1.835, 14.283], [3.341, 1.904, 14.957], [1.374, 3.984, 15.964]]}, "structure_after_r2SCAN": {"cell_angstrom": [10.5, 10.5, 29.0], "elements": "O O O Si O O Si Si O O O O O O Si O O Si Si O O O Si O O Si Si Si Si O O O Si Si O O O O O O O O O Si O Si O O O O O O Si Si Si O Si O Si O Si O O Si O Si Si O O O O O O O Hf Hf O O O Hf O O O Hf O Hf Hf O O O O Hf O Hf O O Hf O Hf O Hf O O Hf O Hf O O O O O O Hf O O O O Hf Hf Hf O O O O O Hf O Hf O O O Hf Hf Hf O O Hf O Hf O O O O O O O O O Ta Ca O O O Ta O O Ca Ca O Ta Ta Ca O O O O", "tags": "0101010001001100011110011111000000101000011100110011001110000000111100112121111221111222211111112111122221221222211122112221111212112112212211211111111111111111111111", "positions_angstrom": [[1.491, 1.993, 8.682], [2.182, 4.264, 10.236], [9.067, 2.102, 5.177], [4.608, 9.91, 12.739], [9.126, 8.83, 7.334], [3.156, 3.307, 12.36], [10.117, 4.784, 8.058], [3.852, 3.66, 6.345], [1.049, 8.034, 7.401], [5.556, 8.323, 9.814], [8.272, 7.332, 5.334], [5.706, 0.946, 7.903], [7.28, 2.198, 9.562], [0.227, 10.171, 8.764], [5.2, 6.271, 6.96], [8.322, 10.027, 5.139], [3.523, 3.583, 7.906], [1.001, 0.748, 9.658], [1.897, 4.248, 11.902], [1.79, 5.44, 13.019], [8.201, 8.308, 11.224], [2.605, 4.09, 5.433], [10.39, 8.672, 8.337], [2.124, 10.352, 10.463], [9.625, 6.204, 11.707], [7.298, 2.589, 11.137], [6.8, 8.99, 10.634], [9.612, 4.662, 11.181], [1.323, 4.971, 5.808], [8.034, 4.657, 5.53], [4.728, 7.453, 5.954], [4.507, 6.543, 8.407], [7.152, 0.854, 8.655], [3.943, 8.838, 6.25], [2.917, 7.867, 10.139], [4.949, 4.838, 6.256], [9.967, 4.721, 9.619], [9.481, 3.463, 7.354], [6.614, 1.457, 5.458], [8.233, 0.871, 7.436], [0.058, 4.29, 5.068], [7.356, 10.096, 9.615], [9.835, 10.068, 13.175], [4.135, 7.959, 9.069], [1.112, 4.947, 7.436], [1.286, 8.006, 5.788], [8.006, 1.375, 11.937], [3.759, 2.214, 10.073], [4.82, 10.1, 5.823], [6.773, 6.34, 7.221], [8.188, 3.941, 11.398], [10.044, 7.66, 9.515], [9.26, 3.594, 5.737], [5.319, 1.043, 6.313], [2.693, 3.074, 9.194], [3.263, 9.022, 12.426], [4.254, 2.366, 11.607], [9.29, 6.03, 7.419], [9.034, 8.709, 5.71], [0.013, 8.662, 5.06], [8.076, 6.075, 6.337], [2.578, 8.879, 5.4], [1.52, 6.485, 5.311], [8.101, 0.973, 5.813], [6.04, 9.488, 11.991], [2.196, 8.892, 11.179], [9.751, 7.695, 11.09], [0.694, 8.354, 11.643], [3.565, 8.89, 7.829], [4.25, 2.17, 5.917], [4.29, 0.902, 12.264], [5.495, 3.806, 19.487], [7.248, 5.398, 22.957], [0.849, 0.572, 15.921], [4.536, 5.635, 23.057], [7.555, 10.484, 17.321], [6.872, 0.965, 15.681], [3.67, 9.394, 20.961], [6.951, 4.086, 15.288], [4.652, 1.733, 23.097], [8.56, 0.284, 23.099], [1.135, 10.236, 19.672], [6.552, 7.206, 15.906], [9.915, 9.204, 19.305], [8.114, 3.99, 19.874], [7.317, 7.326, 22.271], [1.754, 3.591, 21.488], [5.614, 7.348, 23.49], [0.334, 3.516, 23.076], [10.631, 7.32, 19.507], [0.62, 8.896, 17.525], [0.882, 5.705, 14.876], [9.728, 6.995, 15.406], [1.73, 7.213, 17.992], [8.626, 1.366, 20.744], [9.042, 3.185, 16.984], [9.91, 9.106, 22.892], [0.534, 5.596, 17.63], [4.215, 5.555, 19.414], [5.287, 7.163, 18.976], [2.07, 10.49, 17.772], [8.376, 8.084, 23.664], [8.663, 6.208, 21.126], [9.526, 5.135, 22.651], [6.043, 1.982, 21.664], [5.258, 1.852, 19.019], [3.066, 2.142, 22.015], [5.246, 5.422, 21.242], [5.095, 9.82, 14.265], [2.682, 5.048, 22.494], [3.331, 0.025, 23.256], [8.835, 9.039, 21.182], [6.738, 3.904, 21.509], [6.291, 0.125, 19.674], [2.748, 3.916, 19.716], [2.621, 6.674, 19.962], [10.609, 6.795, 23.137], [4.525, 8.962, 22.726], [4.864, 9.115, 19.308], [4.86, 0.848, 15.863], [4.983, 3.683, 23.572], [5.844, 0.043, 23.217], [8.371, 3.322, 22.555], [8.307, 5.96, 17.82], [3.676, 0.596, 19.043], [9.602, 5.485, 19.315], [7.197, 1.934, 18.237], [9.737, 1.827, 22.434], [3.198, 8.636, 18.139], [0.558, 0.378, 23.044], [10.602, 3.626, 19.05], [9.065, 2.304, 18.976], [7.18, 0.142, 21.591], [1.791, 3.981, 17.92], [8.444, 9.323, 15.804], [3.229, 7.376, 22.952], [2.039, 0.246, 21.523], [4.872, 2.35, 17.189], [1.646, 6.853, 21.745], [6.15, 8.797, 21.324], [0.718, 1.886, 21.011], [0.41, 5.167, 21.088], [1.188, 8.822, 21.86], [5.605, 9.832, 17.339], [3.223, 5.507, 17.644], [0.024, 1.296, 10.806], [1.002, 1.894, 13.569], [0.285, 3.772, 11.875], [8.216, 7.437, 16.543], [0.25, 9.074, 15.217], [1.966, 7.176, 15.787], [2.067, 2.087, 17.364], [9.745, 4.612, 14.397], [8.605, 3.404, 15.2], [3.252, 10.195, 16.168], [5.784, 2.92, 11.643], [7.523, 10.269, 13.921], [6.74, 4.209, 17.508], [9.372, 0.44, 18.258], [1.834, 2.047, 15.294], [9.939, 1.277, 12.644], [4.351, 8.113, 16.069], [8.212, 8.606, 18.194], [8.87, 1.844, 14.182], [3.581, 1.957, 14.755], [1.564, 3.958, 15.7]]}, "run_times": ["melt and quench of 2 cells with the learned potential PET-MAD, 64 runs (166 atoms): 2,098 to 5,606 s each on 4 vCPUs (AMD EPYC, Intel Xeon).", "r²SCAN relaxation, 128 runs (166 atoms): 123 to 838 s each on 16 vCPUs (AMD EPYC, Intel Xeon).", "HSE06 single point, 4 runs (166 atoms): 647 to 908 s each on 16 vCPUs (AMD EPYC, Intel Xeon)."]}